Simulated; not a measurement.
{"formula": "ZrTiO4", "space_group": "I4_1/a", "property": "Seebeck coefficient against doping and temperature", "of": {"carriers": "holes"}, "method": {"name": "Boltzmann equation at a constant relaxation time, on HSE06's bands with spin–orbit coupling, as our own script fitted them to its levels and r²SCAN's", "program": "The DFT code and BoltzTraP2 26.3.1", "known_error": "In our only tests with gaps over 1 eV in r²SCAN, on three oxides and TiCoSb, whose gaps reach 2.2 eV, it fell short of all 14 measured coefficients, typically by a third."}, "notes": ["BoltzTraP2 interpolated the bands from 198 k-points that symmetry leaves distinct, and misses further points near the edges by about 1 meV.", "Each mass is that of one parabolic band with as many holes and the same conductivity or Seebeck coefficient.", "The values without an axis are for grains of all orientations side by side.", "While one sign of carrier conducts, the coefficient depends on how the relaxation time changes with energy, and not on its length. The second set of values has scattering in proportion to the density of states, which in doped crystals missed measurements by more, nearly always falling short, and sometimes had the wrong sign.", "Doping only moves the Fermi level in the static crystal's bands, which is crude at 10²¹ per cm³. Phonon drag and polarons are left out, and whether the crystal can be so doped or so heated isn't calculated.", "The remaining notes are on the crystal's structure and ground state.", "In a wide-gap oxide of Ti, V, Nb, Ta, Mo or W, the gap in r²SCAN is typically 0 to 15% below the measured edge of absorption, by our tests."], "caution": "Some of these results are doubtful; see the notes after them.", "structure": {"origin_choice": 2, "cell": {"a": 4.961, "c": 10.485}, "sites": [["Zr", "4a", 0, 0.25, 0.125], ["Ti", "4b", 0, 0.25, 0.625], ["O", "16f", 0.1858, 0.0157, 0.2888]], "relaxed_in": "r²SCAN", "starting_structure": "a calculated one from the Alexandria database"}, "values": {"net_doping_per_cm3": [1e+18, 1e+19, 1e+20, 1e+21], "seebeck_coefficient_microvolt_per_K": {"300 K": [653, 455, 264, 122], "600 K": [779, 581, 385, 205], "900 K": [836, 638, 440, 248]}, "seebeck_coefficient_with_scattering_by_density_of_states_microvolt_per_K": {"300 K": [576, 379, 188, 39], "600 K": [684, 486, 290, 115], "900 K": [753, 555, 358, 171]}, "seebeck_coefficient_by_axis_microvolt_per_K": {"a": {"300 K": [649, 451, 260, 115], "600 K": [769, 571, 375, 195], "900 K": [826, 627, 430, 238]}, "c": {"300 K": [668, 470, 282, 150], "600 K": [812, 614, 418, 236], "900 K": [864, 666, 468, 273]}}, "conductivity_over_relaxation_time_1e18_per_ohm_m_s": {"300 K": [0.013, 0.13, 1.3, 10], "600 K": [0.0099, 0.099, 0.98, 8.9], "900 K": [0.0078, 0.078, 0.78, 7.3]}, "conductivity_over_relaxation_time_by_axis_1e18_per_ohm_m_s": {"a": {"300 K": [0.016, 0.16, 1.5, 12], "600 K": [0.011, 0.11, 1.1, 9.9], "900 K": [0.0085, 0.085, 0.84, 7.9]}, "c": {"300 K": [0.0074, 0.074, 0.72, 6.9], "600 K": [0.007, 0.07, 0.7, 6.9], "900 K": [0.0064, 0.064, 0.64, 6.3]}}, "fermi_level_below_the_valence_band_top_eV": {"300 K": [-0.13, -0.07, -0.01, 0.09], "600 K": [-0.33, -0.21, -0.09, 0.04], "900 K": [-0.56, -0.39, -0.21, -0.02]}, "conductivity_mass_in_electron_masses": {"300 K": [2.2, 2.2, 2.2, 2.7], "600 K": [2.9, 2.9, 2.9, 3.2], "900 K": [3.6, 3.6, 3.6, 3.8]}, "seebeck_mass_in_electron_masses": {"300 K": [3.4, 3.4, 3.5, 4.6], "600 K": [4.6, 4.6, 4.6, 5.0], "900 K": [4.7, 4.7, 4.7, 4.8]}, "highest_power_factor_over_relaxation_time_1e10_W_per_m_K2_s": {"300 K": 16, "600 K": 38, "900 K": 45}, "doping_at_that_power_factor_per_cm3": {"300 K": 1e+21, "600 K": 1e+21, "900 K": 1e+21}, "seebeck_coefficient_at_that_power_factor_microvolt_per_K": {"300 K": 122, "600 K": 205, "900 K": 248}, "gap_of_these_bands_eV": 4.88}, "ground_state": {"method": "r²SCAN", "program": "dft", "energy_above_hull_meV_per_atom": 13, "magnetic_order": "none"}, "notes_on_the_results": {"notes": ["The bands are r²SCAN's, corrected by a fit to HSE06's own levels at 45 k-points. Near the edges the fit misses a point that is left out of it by about 4 meV, on average.", "The bands have a gap of 4.88 eV, against a gap of 3.65 eV in r²SCAN with spin–orbit coupling.", "Within 0.3 eV of their top, the valence bands have maxima at the zone-boundary point k = (0, 0, 1) (one valley, shared by 2 bands). Here k is in the reciprocal axes of the conventional cell. Valleys with a barrier of under 15 meV between them count as one.", "The highest power factor is sought among the dopings of 10¹⁷ to 10²¹ per cm³ that give the coefficient the carriers' own sign, and leave the Fermi level within 0.5 eV of the gap. At 300, 600 and 900 K it is still rising at one of those limits.", "The remaining notes are on the crystal's structure and ground state.", "Another structure of this formula, one from Alexandria in space group P2/c, lies 8 meV per atom below the crystal."]}, "run_times": {"this_property": ["r²SCAN+SOC single point with band energies, 5 runs (12 atoms, 75 k-points): from 8 s (bands at 8 k-points) to 17 s (bands at 77 k-points) on 16 vCPUs (AMD EPYC), summing to 67 s.", "r²SCAN+SOC single point with band energies (12 atoms, 75 k-points, bands at 4 k-points): 10 s on 4 vCPUs (AMD EPYC).", "Gaussian-process model of a hybrid's correction to the bands, 3 runs: 1 to 2 s each on 4 vCPUs, summing to 5 s.", "HSE06+SOC single point with band energies, 2 runs (12 atoms, 32 k-points, light settings): 44 s (bands at 21 k-points) and 44 s (bands at 16 k-points) on 16 vCPUs (AMD EPYC).", "BoltzTraP2, band interpolation and Boltzmann transport (12 atoms, 13 bands, 198 irreducible k-points): 12 s on 4 vCPUs (Intel Xeon).", "BoltzTraP2, band interpolation and search for valleys (12 atoms, 13 bands, 198 irreducible k-points): 3 s on 4 vCPUs (AMD EPYC).", "Together these used 43 vCPU-minutes."]}}